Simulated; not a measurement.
{"formula": "KNa2CuO2", "space_group": "I4mm", "property": "piezoelectric response", "method": {"name": "r²SCAN, from the Berry phases and stresses of strained cells, the Born charges and the vibrations at Γ, at 0 K", "program": "dft", "known_error": "In our tests of r²SCAN on three crystals like wurtzite, d₃₃ was 2 to 20% from the measured one, and a soft crystal's coefficients, or those whose electrons' and atoms' parts largely cancel, can be much further off."}, "notes": ["The coefficients are the independent ones of one domain, in Voigt's notation, with x along a and y in the plane of a and b. e is for a held strain, and d for a free crystal. Both change sign in the inverted crystal.", "The remaining notes are on the crystal's structure and ground state.", "A real form can lie above another if it is made at high pressure or temperature. DFT can also misrank two forms, as r²SCAN puts rutile above anatase, and hcp Co above bcc.", "r²SCAN binds monovalent Cu in oxides too weakly against divalent Cu and the metal, by about 0.1 eV for each Cu atom in our test against measurement. So it makes Cu₂O unstable against CuO and Cu, though the real one is stable.", "r²SCAN puts Cu's and Ag's filled d levels too high, so such a compound's gap is typically 0.8 to 1.5 eV too narrow, and can close."], "caution": "The crystal's structure or ground state is in some doubt; see the notes after the results.", "structure": {"cell": {"a": 4.355, "c": 10.601}, "sites": [["K", "2a", 0, 0, 0], ["Na", "4b", 0, 0.5, 0.2035], ["Cu", "2a", 0, 0, 0.4288], ["O", "2a", 0, 0, 0.2606], ["O", "2a", 0, 0, 0.5978]], "relaxed_in": "r²SCAN", "starting_structure": "a calculated one from the Materials Project"}, "values": {"largest_longitudinal_e_C_per_m2": null, "largest_longitudinal_d_pC_per_N": null, "largest_shear_d_pC_per_N": null, "size_of_hydrostatic_d_pC_per_N": null, "largest_longitudinal_g_mV_m_per_N": null, "largest_thickness_coupling_k2_percent": null, "largest_shear_thickness_coupling_k2_percent": null, "largest_clamped_film_e31f_C_per_m2": null, "largest_harvesting_figure_GPa": null, "e_C_per_m2": null, "d_pC_per_N": null}, "ground_state": {"method": "r²SCAN", "program": "dft", "energy_above_hull_meV_per_atom": 7, "magnetic_order": "none"}, "notes_on_the_results": {"notes": ["No reliable coefficients were found. With the atoms free, the lowest eigenvalue of the elastic constants, which counts a shear's constant twice, is −0.5 GPa, which is within its error of zero, so the calculation can't tell whether the crystal is mechanically stable. The lowest eigenvalue belongs to the strain ε₄, with x along a and y in the plane of a and b. What the strained cells gave in r²SCAN follows. Those numbers are for a cell that is held in this shape, and don't count as results. Elastic constants, with the atoms free and no field: C₁₁ = 79.7, C₁₂ = 15.2, C₁₃ = 36.9, C₃₃ = 56.0, C₄₄ = −0.3 and C₆₆ = 25.7 GPa. Piezoelectric stress coefficients, with x along a and y in the plane of a and b: e₁₅ = −0.34, e₃₁ = 0.23 and e₃₃ = 0.55 C/m².", "The remaining notes are on the crystal's structure and ground state.", "The crystal lies 7 meV per atom above another structure of this formula, one from Alexandria in space group Pnnm."]}, "run_times": {"this_property": ["r²SCAN DFPT Γ-point phonons, permittivity and Born charges with their ground state (6 atoms, 147 k-points, further k-points of its own for the field's response): 41 s on 4 vCPUs (Intel Xeon).", "r²SCAN single point with Berry-phase polarisation, 5 runs (6 atoms, 6×6×6 k-mesh): 8 to 16 s each on 4 vCPUs (Intel Xeon), summing to 57 s.", "Together these used 6.5 vCPU-minutes."]}}